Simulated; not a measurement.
{"formula": "LiSi2N3", "space_group": "Cmc2_1", "property": "point defect", "of": {"defect": "O on N's site", "site": ["N", "4a", 0, 0.2255, 0.5666]}, "method": {"name": "r²SCAN supercell at one k-point, searched from several starting structures in PBEsol, relaxed in VASP, given its energies by single points in our DFT code, corrected for its size, and set against HSE06's band edges", "program": "VASP 6.6.1 for the supercells' structures, with our DFT code for their energies, our DFT code for the band edges and the permittivity, and pydefect 0.10.1 for the correction", "known_error": "Twenty donors' levels were 0.15 eV from measured ones on average, but the seven deeper than 0.1 eV were 0.4 off and the worst 1.4; formation energies were 0.5 eV off for Schottky and Frenkel pairs, nearly all in halides, and a like calculation of neutral oxygen vacancies was 0.8 eV off. All those tests but the oxygen vacancies' had VASP's energies for the supercells, and not our DFT code's. The cells weren't relaxed again in our DFT code, which would usually change the energies only slightly. A capture's relaxation and emission peak are more sensitive to that."}, "notes": ["The remaining notes are on the crystal's structure and ground state.", "The gap in r²SCAN is typically 20 to 30% too narrow, by our tests."], "structure": {"cell": {"a": 9.206, "b": 5.286, "c": 4.778}, "sites": [["Li", "4a", 0, 0.159, 0], ["Si", "8b", 0.1658, 0.3366, 0.4875], ["N", "4a", 0, 0.2255, 0.5666], ["N", "8b", 0.1981, 0.3606, 0.126]], "relaxed_in": "r²SCAN", "starting_structure": "a calculated one from the Materials Project"}, "values": {"host_band_gap_eV": 6.51, "stable_charges": [1, -1, -2, -3], "transition_levels": [{"charges": "+1/-1", "above_valence_band_eV": 4.83, "below_conduction_band_eV": 1.68}, {"charges": "-1/-2", "above_valence_band_eV": 5.77, "below_conduction_band_eV": 0.74}, {"charges": "-2/-3", "above_valence_band_eV": 6.05, "below_conduction_band_eV": 0.45}], "formation_energy_with_fermi_level_at_valence_band_top_eV": {"+1": -2.5, "0": 2.75, "-1": 7.16, "-2": 12.92, "-3": 18.97}, "formation_energy_with_fermi_level_in_mid_gap_eV": 0.75, "growth_for_these_energies": {"favours_the_defect": "most", "chemical_potentials_from_elements_at_0_K_eV": {"O": -4.73, "N": -2.25}, "in_equilibrium_with": ["elemental Si", "solid Si₃N₄ from the Materials Project", "solid LiSiON from the Materials Project"]}, "unpaired_electrons": {"+1": 0, "-1": 0, "-2": 1, "-3": 0}, "capture_of_a_carrier": {"charge_before": -1, "captures": "hole", "zero_phonon_line_eV": 4.4, "relaxation_energy_eV": 1.73, "mean_phonon_energy_meV": 76, "huang_rhys_factor": 22.6, "classical_barrier_to_nonradiative_capture_eV": 1.04, "emission_peak_if_radiative_eV": 2.68, "emission_width_at_300_K_eV": 0.9}}, "ground_state": {"method": "r²SCAN", "program": "our DFT code", "energy_above_hull_meV_per_atom": 0, "magnetic_order": "none"}, "notes_on_the_results": {"notes": ["Charges from +1 to −3 were calculated, in a supercell of 96 atoms whose images lie 10.6 Å apart. There, at one mean-value k-point, away from Γ, VASP relaxed 21 defect structures with PBEsol, and then, with r²SCAN, the best at each charge that the defect held. A relaxation stops, often at its first step in the second functional, once it is predicted to gain under 4 meV more in the first or 8 meV in the second, and that gain is counted. One that runs out of steps may have up to 50 meV left. The size correction (after Kumagai and Oba) uses a static permittivity of 7.7 to 9.5 by axis. Of two sites it is on the one that is lowest at a charge of +1, by 1.02 eV in PBEsol. Its other charges were started only there, and on another site its levels may differ.", "Aligned by the mean electrostatic potential, HSE06's valence-band top lies 0.67 eV below r²SCAN's, and its conduction-band bottom 0.09 eV above r²SCAN's, whose gap is 5.75 eV with the supercell's settings. Unless it is said below, a deep level stays put while those edges move, so its depth changes by that edge's shift.", "The formation energies and levels are from single points in our DFT code with r²SCAN, at the same k-point, on the structures that VASP relaxed: the perfect cell's and the defect's at charges of +1, 0, −1, −2 and −3. The elements' energies are our DFT code's too, as the chemical potentials are. The structures, the spins, the orbitals that decide which states count and the relaxation that follows a capture are VASP's. So are r²SCAN's own gap and band edges above, and the energy by which the perfect crystal traps a carrier, which therefore compares only roughly with the energies here.", "The level (+1/−1) takes more than one electron at once (negative U), and there the charge 0 lies 0.42 eV higher.", "At a charge of +1, it has 2 Si at 1.70 Å and 1 Li at 2.24 Å, where N had 2 Si at 1.68 Å and 2 Li at 2.06 to 2.10 Å (of which 1 Li is now 2.33 Å away). At a charge of −1, it has 2 Si at 1.80 Å and 2 Li at 1.86 to 1.94 Å, where N had 2 Si at 1.68 Å and 2 Li at 2.06 to 2.10 Å, and lies 0.6 Å off the site. At a charge of −2, with one unpaired electron and 54% of the atoms' spin on two Si, one O and one Li, it has 2 Li at 1.74 to 2.01 Å and 2 Si at 1.78 Å, where N had 2 Si at 1.68 Å and 2 Li at 2.06 to 2.10 Å (of which 1 Li is now 2.77 Å away), and lies 0.9 Å off the site. At a charge of −3, it has 2 Si at 1.78 to 1.84 Å and 1 Li at 1.79 Å, where N had 2 Si at 1.68 Å and 2 Li at 2.06 to 2.10 Å (of which 1 Li is now 3.25 Å away and 1 Si is now 2.20 Å away), and lies 1.5 Å off the site.", "At a charge of −1 the defect can capture a hole from the valence-band top, which frees 4.40 eV. The atoms then move, by 2.0 amu^½ Å in mass-weighted distance, and give 1.73 eV to phonons, so the emission peaks at 2.68 eV. Of that relaxation, 0.26 eV is the correction for the cell's size, mostly for the ions' polarisation beyond it. The motion and its forces are only those within the cell. By the forces that set off that motion, the phonons' mean energy is 76 meV, and so the Huang–Rhys factor is 23. That makes the band 0.85 eV wide at half its height in the cold, and 0.90 eV at 300 K. The two states' parabolas cross 1.0 eV up, which is the classical barrier to capture without light. Any error in HSE06's gap passes into these energies. This capture is at the level (0/−1), 4.40 eV above the valence-band top and 2.10 eV below the conduction-band bottom. That isn't among the levels above, since the state at a charge of 0 misses being stable by 0.42 eV where it comes nearest. In that state, with one unpaired electron and 55% of the atoms' spin on one O and two Si, it has 2 Si at 1.75 Å and 2 Li at 1.98 to 2.07 Å, where N had 2 Si at 1.68 Å and 2 Li at 2.06 to 2.10 Å, and lies 0.3 Å off the site. Stiff modes rule the phonons' mean energy, so the Huang–Rhys factor is a lower bound. The hole is taken from its band's edge, though by this method it first traps itself in this crystal, by 0.36 eV, which would lower the zero-phonon line by as much. In our tests in GaN, this method's emission peaks were 0.15 to 0.9 eV too low.", "N₂ and O₂ are taken as no richer than at 1000 K and 1 bar, and all else is at 0 K. With the Fermi level less than 2.50 eV above the valence-band top, or less than 0.18 eV below the conduction-band bottom, its energy is below zero, so it would form until it had pushed the Fermi level back.", "The size correction reaches 2.0 eV, so the energy at a charge of −3 is less sure. By this method, the last electron at a charge of −2 and −3 is bound hardly more deeply, if at all, than one that traps itself in the perfect crystal, which gains 0.60 eV with its self-interaction avoided. So it may belong or pass to the host, and those charges may not be stable. Only the nearest neighbours are listed, so longer bonds may be left out. HSE06 often makes so wide a gap too narrow, by a few tenths of an eV or, in the widest, by over 2 eV, so levels may lie further from one edge or both than is given, and one just inside the true gap may be missed. The edges' error also passes into the formation energies of charged states, and of those with a shallow or localised carrier."]}, "run_times": {"this_property": ["Our DFT code, r²SCAN single point (12 atoms, 96 k-points): 4 s on 4 vCPUs (Intel Xeon 6975P-C).", "Our DFT code, HSE06 single point with band energies (12 atoms, 48 k-points, bands at 6 k-points): 32 s on 16 vCPUs (AMD EPYC).", "Our DFT code, r²SCAN single point with band energies (12 atoms, 216 k-points, bands at 4 k-points): 13 s on 4 vCPUs (Intel Xeon).", "Our DFT code, r²SCAN DFPT Γ-point phonons, permittivity and Born charges with their ground state (12 atoms, 96 k-points, further k-points of its own for the field's response): 46 s on 4 vCPUs (Intel Xeon 6975P-C).", "pydefect, finite-size charge corrections, 23 runs: 2 to 3 s each on 4 vCPUs, summing to 58 s.", "Our DFT code, r²SCAN single point, 6 runs (96 atoms, 1 k-point): from 21 s (charged cell) to 68 s (spin-polarised) on 4 vCPUs (Intel Xeon), summing to 3.7 min.", "Its runs, timed or not, include those on the perfect crystal, and any on an element, but not those behind its hull of competing phases."]}}